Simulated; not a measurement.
{"material": "amorphous SiO₂/largely crystalline HfO₂ with an oxide layer of 50% Ba and 50% Rb", "family": "dipole layers between amorphous silica and largely crystalline hafnia", "design": {"dopant": "Ba", "codopant": "Rb", "share": 50}, "added_cations_1e14_per_cm2": {"Ba": 3.63, "Rb": 3.63}, "method": "Learned potentials made this structure. NEP89 quenched the two films, and PET-MAD relaxed them, and then, with every mass set to 25 u, melted the middle of the stack at 5000 K, held it at 3200 K for 4.5 ps, cooled it to 1400 K in 9 ps and then to 100 K, and relaxed it. r²SCAN at 500 eV (PAW, Γ point, dipole correction) then relaxed it for up to 12 steps, towards 0.12 eV/Å. Atoms tagged 0 stayed where the potentials put them, and those tagged 2 moved as one body. The undoped stacks' and crystalline oxides' values were calculated beforehand in the DFT code, with the same PAW files. A threshold shift is the vacuum step of a blank, which is the same stack with a layer of HfO₂, less this stack's.", "check_against_measurements": "This method missed its check: for six elements, differences between mean shifts were 0.32 V off, where 0.25 was allowed and predicting no change gives 0.44. That supports a large change's direction, and not its size. The other quantities are unchecked. No measured shift was compared for Ba. No measured shift was compared for Rb.", "limits": "There is no silicon channel, gate metal or fixed charge, and the layer was put at the interface by hand. The potentials have no explicit long-range electrostatics. PET-MAD's energies favour large dipoles more than r²SCAN's do, so it probably exaggerates differences between layers. The slab's free faces can set its gap. The melt's height is fixed by an assumed volume for each oxide, which the added thickness mostly repeats.", "note": "This is one small glass. Its step scatters from glass to glass by 0.6 to 1.2 V, depending on the layer, so only the mean of many is a prediction. A state's shares are as the DFT code divides it among the atoms, and another division would give other shares.", "zero_of_the_shifts": "The blank only adds HfO₂ to HfO₂, which should shift nothing, yet its vacuum step lies 0.26 ± 0.05 V from that of the stack with no layer, for an unknown cause. So the zero of these shifts is unsure by about that much, and those from the blank were mostly more negative than the measured ones.", "threshold_shift_of_all_cells_V": {"mean": -1.64, "standard_error": 0.106, "cells": 126, "mean_from_the_stack_with_no_layer": -1.378}, "r2SCAN": {"vacuum_step_hafnia_less_silica_eV": -0.724, "slab_gap_eV": 3.86, "highest_filled_state_shares": {"O": 0.93, "Si": 0.0, "Hf": 0.04, "Rb": 0.02, "Ba": 0.02}, "lowest_empty_state_shares": {"O": 0.53, "Si": 0.04, "Hf": 0.04, "Rb": 0.2, "Ba": 0.19}, "threshold_shift_V": -0.227, "largest_force_left_eV_per_angstrom": 0.087, "dopants": {"Ba": {"effective_coordination_number": 4.09, "oxygen_bond_angstrom": 2.555, "share_of_its_oxygens_on_Si": 0.14, "share_of_its_oxygens_on_Hf": 0.86}, "Rb": {"effective_coordination_number": 4.55, "oxygen_bond_angstrom": 2.798, "share_of_its_oxygens_on_Si": 0.59, "share_of_its_oxygens_on_Hf": 0.41}}, "Si_O_Si_bridges": 46, "oxygens_on_one_Si": 4, "O_O_bonds": 0}, "structure_from_the_learned_potentials": {"cell_angstrom": [10.5, 10.5, 30.0], "elements": "O O O O Si O O Si O O O Si O O Si O O Si O O O O O O O O O O Si O Si O Si O O Si O Si O O O O Si O Si O O Si O O Si Si Si O O Si O O O O O Si Si O Si Si O Si Si Si O O O O O O O O O O Hf Hf Hf Hf Hf O Hf O O Hf Hf O O O O O O O O Hf O O O Hf Hf O Hf O O Hf Hf O Hf O O Hf O O O O O O Hf O O Hf Hf Hf O O Hf Hf Hf O Hf O O O O O O O O O O O Rb O Ba Ba Rb O Ba Rb O Rb O Ba", "tags": "01000010101100001000110010110110011101110110101010101000111111100011011021212121222121112212122222112212122111122221211112211211211122221111122111111111111111", "positions_angstrom": [[1.927, 1.31, 7.884], [9.265, 7.021, 14.603], [3.949, 4.829, 6.113], [0.362, 1.265, 5.763], [1.901, 1.433, 6.251], [4.692, 8.739, 5.629], [8.155, 6.958, 10.025], [2.369, 4.428, 6.243], [1.137, 1.604, 12.598], [0.579, 6.617, 7.687], [10.454, 8.235, 10.049], [7.626, 5.817, 11.017], [9.398, 4.539, 7.464], [5.057, 4.369, 8.314], [8.849, 8.543, 6.309], [2.846, 0.21, 5.737], [10.183, 6.517, 12.18], [0.757, 1.27, 9.001], [10.086, 7.746, 5.588], [2.122, 8.178, 6.108], [9.273, 0.602, 12.132], [8.76, 4.626, 11.106], [7.41, 8.107, 5.676], [7.438, 3.297, 8.689], [5.432, 2.764, 10.494], [5.612, 6.641, 6.923], [4.667, 8.93, 12.06], [2.506, 8.353, 10.645], [5.364, 5.053, 6.883], [0.644, 4.082, 12.119], [4.465, 2.644, 11.853], [6.166, 9.104, 7.747], [8.04, 3.655, 7.212], [2.956, 3.12, 11.42], [0.331, 5.275, 9.793], [8.952, 8.252, 9.474], [9.86, 1.13, 8.196], [0.184, 0.323, 12.978], [4.329, 1.026, 12.097], [0.73, 2.508, 10.048], [2.357, 2.89, 5.69], [8.242, 9.566, 10.14], [8.935, 7.162, 13.082], [6.804, 4.389, 6.402], [1.401, 2.762, 11.504], [1.598, 4.3, 7.698], [3.866, 6.384, 11.862], [5.981, 8.136, 6.439], [6.754, 0.067, 12.062], [1.528, 5.65, 5.488], [5.216, 10.331, 11.507], [9.491, 1.085, 6.609], [6.063, 3.837, 9.46], [8.904, 10.156, 6.157], [3.611, 9.394, 7.935], [0.962, 7.053, 6.17], [7.576, 6.338, 12.562], [0.831, 9.474, 12.315], [8.586, 8.688, 12.643], [1.108, 0.015, 9.941], [6.341, 5.113, 10.429], [8.207, 9.94, 11.713], [3.962, 7.73, 11.116], [8.875, 8.168, 7.883], [4.966, 9.235, 8.826], [0.256, 5.11, 8.202], [4.845, 7.87, 9.712], [10.284, 5.171, 11.286], [3.306, 9.262, 6.335], [1.129, 9.112, 10.736], [5.219, 10.432, 9.881], [8.444, 2.309, 6.389], [2.587, 6.633, 24.45], [2.554, 8.022, 20.462], [2.583, 1.383, 24.453], [7.548, 8.37, 19.308], [6.085, 9.073, 24.508], [0.875, 0.323, 18.86], [4.332, 1.423, 22.498], [6.058, 9.766, 16.958], [9.585, 5.262, 22.978], [4.335, 2.676, 24.082], [0.836, 7.925, 24.08], [5.952, 4.251, 18.811], [7.834, 7.926, 24.08], [10.448, 0.264, 14.549], [0.821, 6.865, 20.297], [9.417, 2.791, 20.225], [7.834, 1.426, 22.498], [0.835, 2.675, 24.081], [0.885, 1.669, 20.382], [2.586, 9.073, 24.512], [4.215, 0.362, 18.874], [0.836, 4.147, 22.692], [0.831, 1.424, 22.496], [2.585, 3.824, 24.51], [9.584, 6.63, 24.45], [7.832, 6.675, 22.495], [2.768, 9.09, 17.096], [2.523, 9.508, 19.031], [6.083, 6.632, 24.45], [9.585, 3.821, 24.503], [2.584, 5.505, 20.741], [2.587, 0.012, 22.983], [9.541, 9.47, 19.172], [6.085, 1.383, 24.453], [6.085, 5.262, 22.979], [9.359, 9.588, 17.21], [6.065, 5.834, 20.766], [7.983, 6.68, 20.367], [4.19, 6.751, 20.365], [7.834, 9.398, 22.692], [6.085, 0.012, 22.983], [9.586, 9.07, 24.504], [6.086, 3.824, 24.507], [7.824, 1.615, 20.475], [4.333, 6.673, 22.493], [0.718, 8.294, 18.773], [4.332, 5.636, 18.626], [0.789, 5.562, 18.703], [6.273, 2.876, 20.299], [4.335, 4.146, 22.693], [4.334, 7.924, 24.08], [7.818, 0.529, 18.821], [2.562, 0.291, 20.853], [7.835, 2.676, 24.081], [6.071, 9.786, 18.92], [4.254, 1.705, 20.367], [4.335, 9.396, 22.694], [2.568, 2.809, 20.603], [9.729, 4.205, 18.786], [2.584, 4.213, 18.751], [9.586, 0.011, 22.981], [0.839, 9.398, 22.694], [2.585, 5.261, 22.98], [7.834, 4.148, 22.691], [4.73, 8.276, 19.153], [9.633, 5.457, 20.808], [6.068, 0.288, 20.844], [9.607, 7.952, 20.616], [7.888, 5.317, 18.811], [9.585, 1.379, 24.453], [0.834, 6.672, 22.496], [0.934, 2.981, 18.8], [9.579, 0.278, 20.851], [5.019, 3.307, 13.166], [2.906, 4.99, 13.749], [4.267, 3.05, 18.815], [4.662, 7.722, 16.627], [0.942, 1.96, 16.506], [7.62, 2.738, 12.595], [6.416, 3.494, 17.158], [7.972, 0.782, 16.267], [4.5, 2.049, 16.093], [9.413, 3.333, 17.066], [7.837, 4.978, 15.548], [2.521, 3.927, 16.826], [0.472, 8.325, 16.007]]}, "structure_after_r2SCAN": {"cell_angstrom": [10.5, 10.5, 30.0], "elements": "O O O O Si O O Si O O O Si O O Si O O Si O O O O O O O O O O Si O Si O Si O O Si O Si O O O O Si O Si O O Si O O Si Si Si O O Si O O O O O Si Si O Si Si O Si Si Si O O O O O O O O O O Hf Hf Hf Hf Hf O Hf O O Hf Hf O O O O O O O O Hf O O O Hf Hf O Hf O O Hf Hf O Hf O O Hf O O O O O O Hf O O Hf Hf Hf O O Hf Hf Hf O Hf O O O O O O O O O O O Rb O Ba Ba Rb O Ba Rb O Rb O Ba", "tags": "01000010101100001000110010110110011101110110101010101000111111100011011021212121222121112212122222112212122111122221211112211211211122221111122111111111111111", "positions_angstrom": [[1.927, 1.31, 7.884], [9.172, 7.102, 14.549], [3.949, 4.829, 6.113], [0.362, 1.265, 5.763], [1.901, 1.433, 6.251], [4.692, 8.739, 5.629], [8.146, 6.939, 9.994], [2.369, 4.428, 6.243], [1.151, 1.627, 12.523], [0.579, 6.617, 7.687], [10.417, 8.269, 10.051], [7.594, 5.825, 11.007], [9.398, 4.539, 7.464], [5.057, 4.369, 8.314], [8.849, 8.543, 6.309], [2.846, 0.21, 5.737], [10.128, 6.548, 12.154], [0.757, 1.27, 9.001], [10.086, 7.746, 5.588], [2.122, 8.178, 6.108], [9.281, 0.644, 11.93], [8.723, 4.63, 11.134], [7.41, 8.107, 5.676], [7.438, 3.297, 8.689], [5.429, 2.756, 10.46], [5.612, 6.641, 6.923], [4.627, 9.016, 12.046], [2.479, 8.311, 10.647], [5.364, 5.053, 6.883], [0.632, 4.111, 12.102], [4.472, 2.7, 11.821], [6.166, 9.104, 7.747], [8.04, 3.655, 7.212], [2.965, 3.2, 11.403], [0.292, 5.282, 9.789], [8.92, 8.254, 9.468], [9.86, 1.13, 8.196], [0.143, 0.378, 12.852], [4.297, 1.087, 12.066], [0.754, 2.536, 10.01], [2.357, 2.89, 5.69], [8.156, 9.566, 10.061], [8.873, 7.221, 13.028], [6.804, 4.389, 6.402], [1.415, 2.817, 11.465], [1.598, 4.3, 7.698], [3.93, 6.469, 11.988], [5.981, 8.136, 6.439], [6.737, 0.136, 12.014], [1.528, 5.65, 5.488], [5.192, 10.401, 11.477], [9.491, 1.085, 6.609], [6.067, 3.836, 9.452], [8.904, 10.156, 6.157], [3.611, 9.394, 7.935], [0.962, 7.053, 6.17], [7.513, 6.391, 12.527], [0.819, 9.495, 12.297], [8.555, 8.742, 12.553], [1.128, 0.016, 9.928], [6.317, 5.117, 10.415], [8.17, 9.989, 11.619], [3.961, 7.766, 11.148], [8.875, 8.168, 7.883], [4.966, 9.235, 8.826], [0.256, 5.11, 8.202], [4.843, 7.889, 9.738], [10.246, 5.188, 11.286], [3.306, 9.262, 6.335], [1.122, 9.113, 10.726], [5.195, 10.46, 9.85], [8.444, 2.309, 6.389], [2.566, 6.67, 24.129], [2.543, 8.045, 20.156], [2.562, 1.421, 24.132], [7.505, 8.386, 19.002], [6.064, 9.11, 24.187], [0.87, 0.378, 18.525], [4.311, 1.461, 22.177], [6.029, 9.82, 16.653], [9.564, 5.299, 22.657], [4.314, 2.714, 23.762], [0.815, 7.963, 23.759], [5.923, 4.254, 18.505], [7.813, 7.963, 23.759], [10.303, 0.354, 14.395], [0.803, 6.907, 19.979], [9.373, 2.821, 19.876], [7.813, 1.463, 22.177], [0.814, 2.713, 23.76], [0.848, 1.702, 20.059], [2.565, 9.111, 24.191], [4.208, 0.413, 18.561], [0.816, 4.184, 22.371], [0.81, 1.462, 22.175], [2.564, 3.862, 24.189], [9.563, 6.667, 24.129], [7.811, 6.713, 22.174], [2.776, 9.184, 16.779], [2.523, 9.541, 18.734], [6.062, 6.67, 24.129], [9.564, 3.859, 24.182], [2.572, 5.536, 20.407], [2.566, 0.049, 22.662], [9.505, 9.498, 18.864], [6.064, 1.421, 24.132], [6.064, 5.3, 22.658], [9.311, 9.598, 16.92], [6.042, 5.851, 20.45], [7.953, 6.698, 20.046], [4.178, 6.78, 20.033], [7.814, 9.436, 22.371], [6.064, 0.05, 22.662], [9.565, 9.107, 24.183], [6.065, 3.861, 24.186], [7.797, 1.647, 20.165], [4.312, 6.711, 22.172], [0.721, 8.353, 18.476], [4.33, 5.676, 18.29], [0.769, 5.62, 18.374], [6.247, 2.908, 20.006], [4.314, 4.184, 22.372], [4.314, 7.962, 23.759], [7.796, 0.544, 18.525], [2.543, 0.316, 20.53], [7.814, 2.714, 23.76], [6.047, 9.811, 18.612], [4.229, 1.74, 20.066], [4.314, 9.434, 22.373], [2.535, 2.833, 20.305], [9.717, 4.26, 18.471], [2.56, 4.258, 18.471], [9.566, 0.049, 22.66], [0.818, 9.436, 22.373], [2.564, 5.299, 22.659], [7.814, 4.186, 22.37], [4.686, 8.322, 18.825], [9.614, 5.486, 20.478], [6.045, 0.311, 20.529], [9.578, 7.975, 20.287], [7.851, 5.339, 18.483], [9.564, 1.417, 24.132], [0.813, 6.71, 22.175], [0.908, 3.041, 18.505], [9.564, 0.316, 20.534], [5.064, 3.358, 13.115], [2.932, 4.983, 13.834], [4.23, 3.094, 18.535], [4.652, 7.814, 16.225], [0.93, 2.017, 16.227], [7.661, 2.787, 12.766], [6.412, 3.375, 16.915], [7.955, 0.894, 16.02], [4.434, 1.858, 15.967], [9.406, 3.415, 16.737], [7.694, 5.14, 15.476], [2.519, 3.965, 16.545], [0.501, 8.412, 15.751]]}, "run_times": ["melt and quench of 2 cells with the learned potential PET-MAD, 64 runs (158 atoms): 2,030 to 7,822 s each on 4 vCPUs (AMD EPYC, Intel Xeon).", "r²SCAN relaxation, 126 runs (158 atoms): 132 to 1,208 s each on 16 vCPUs (AMD EPYC, Intel Xeon).", "HSE06 single point, 4 runs (158 atoms): 403 to 913 s each on 16 vCPUs (AMD EPYC, Intel Xeon)."]}